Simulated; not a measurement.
{"formula": "Ca3Pt3Ga", "space_group": "Cmcm", "property": "Bader charges", "method": {"name": "r²SCAN, with Bader's analysis of the density", "program": "our DFT code", "known_error": "In our tests on over 100 crystals, our DFT code's and VASP's mean charges of an element differed by 0.01 e in the median, and by about 0.3 e at most, in perchlorates, where our DFT code's match a calculation with all the electrons."}, "notes": ["Sites are numbered by element in the order of the structure's list, and are given only where an element's atoms differ by 0.05 e or more.", "A Bader charge is not an oxidation state: in a salt it's usually smaller, and in an alloy it also counts how the atoms share the space.", "Our own script averages the atoms' charges, and gives any maximum of the density on a bond between two like atoms of a non-metal or metalloid to those atoms.", "Electrons between the atoms, as in an electride, count as an atom's unless the density has a maximum there.", "The values leave out spin–orbit coupling."], "structure": {"cell": {"a": 4.176, "b": 10.521, "c": 13.945}, "sites": [["Ca", "4c", 0, 0.005, 0.25], ["Ca", "8f", 0, 0.2875, 0.1061], ["Pt", "4c", 0, 0.7085, 0.25], ["Pt", "8f", 0, 0.4222, 0.5855], ["Ga", "4a", 0, 0, 0]], "relaxed_in": "r²SCAN", "starting_structure": "a calculated one from the Alexandria database"}, "values": {"mean_charges_e": {"Ca": 1.38, "Pt": -1.46, "Ga": 0.24}, "charges_of_unlike_sites_e": {"Pt1": -1.59, "Pt2": -1.4}, "mean_basin_volumes_Å3": {"Ca": 14.1, "Pt": 30.7, "Ga": 19.0}}, "ground_state": {"method": "r²SCAN", "program": "our DFT code", "energy_above_hull_meV_per_atom": 33, "magnetic_order": "none"}, "run_times": {"this_property": ["Our DFT code, r²SCAN single point with Bader charges (14 atoms, 288 k-points): 15 s on 16 vCPUs (AMD EPYC)."]}}